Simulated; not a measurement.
{"formula": "FeGeS", "space_group": "P2_1/c", "property": "Seebeck coefficient against doping and temperature", "of": {"carriers": "electrons"}, "method": {"name": "Boltzmann equation at a constant relaxation time, on HSE06's bands with spin–orbit coupling, as our own script fitted them to its levels and r²SCAN's", "program": "The DFT code and BoltzTraP2 26.3.1", "known_error": "In our tests on 16 doped crystals with gaps under 1 eV in r²SCAN, it missed 66 measured coefficients by 20 μV/K in the median, and nine in ten by under 70."}, "notes": ["BoltzTraP2 interpolated the bands from 630 k-points that symmetry leaves distinct, and misses further points near the edges by about 2 meV.", "Each mass is that of one parabolic band with as many electrons and the same conductivity or Seebeck coefficient.", "The values without an axis are for grains of all orientations side by side. In so low a symmetry the axes are the conductivity's principal ones, which are found anew at each doping and temperature.", "While one sign of carrier conducts, the coefficient depends on how the relaxation time changes with energy, and not on its length. The second set of values has scattering in proportion to the density of states, which in doped crystals missed measurements by more, nearly always falling short, and sometimes had the wrong sign.", "The highest power factor is sought among the dopings of 10¹⁷ to 10²¹ per cm³ that give the coefficient the carriers' own sign, and leave the Fermi level within 0.5 eV of the gap.", "Doping only moves the Fermi level in the static crystal's bands, which is crude at 10²¹ per cm³. Phonon drag and polarons are left out, and whether the crystal can be so doped or so heated isn't calculated."], "caution": "Some of these results are doubtful; see the notes after them.", "values": {"seebeck_coefficient_microvolt_per_K": null}, "structure": {"cell": {"a": 5.644, "b": 5.826, "c": 5.816, "beta": 118.6}, "sites": [["Fe", "4e", 0.2299, 0.0118, 0.4905], ["Ge", "4e", 0.3398, 0.6491, 0.6786], ["S", "4e", 0.1583, 0.1249, 0.8181]], "relaxed_in": "r²SCAN", "starting_structure": "a calculated one from the Alexandria database"}, "ground_state": {"method": "r²SCAN", "program": "dft", "energy_above_hull_meV_per_atom": 185, "magnetic_order": "none"}, "notes_on_the_results": {"notes": ["The fit to HSE06's levels misses by more than our check allows. So the figures are only a guide, and aren't counted as this crystal's values.", "The bands are r²SCAN's, corrected by a fit to HSE06's own levels at 64 k-points. Near the edges the fit misses a point that is left out of it by about 34 meV, on average.", "The bands have a gap of 1.38 eV, against a gap of 0.53 eV in r²SCAN with spin–orbit coupling.", "Within 0.3 eV of their bottom, the conduction bands have minima at a point near k = (0.46, 0, −0.25) (2 valleys). Here k is in the reciprocal axes of the conventional cell. Near the valence band's top the fit misses one of HSE06's own levels by 96 meV. Near the conduction band's bottom the fit misses one of HSE06's own levels by 66 meV, so a valley there may be only the fit's, and the electrons' masses and coefficients may be well off. Valleys with a barrier of under 15 meV between them count as one.", "At 900 K and light doping, the undoped crystal's own electrons and holes shrink the second set's values, which then hang on the gap.", "The undoped values hang on the gap, and the coefficient above all on the assumption that electrons and holes have the same relaxation time. At 900 K they hold only for a perfect crystal, since a real one's defects can outnumber so few carriers. At 300 and 600 K the gap is too wide for the sums to give them.", "The remaining notes are on the crystal's structure and ground state.", "At its size, the gap in r²SCAN is typically 20 to 40% too narrow, by our tests, and can be under half the real one."]}, "run_times": {"this_property": ["r²SCAN+SOC single point with band energies, 11 runs (12 atoms, 5×5×5 k-mesh): from 20 s (bands at 10 k-points) to 56 s (bands at 100 k-points) on 16 vCPUs (Intel Xeon), summing to 6.6 min.", "Gaussian-process model of a hybrid's correction to the bands, 5 runs: 3 to 5 s each on 4 vCPUs (AMD EPYC), summing to 19 s.", "HSE06+SOC single point with band energies, 4 runs (12 atoms, 3×3×3 k-mesh, light settings): from 82 s (bands at 12 k-points) to 3.1 min (bands at 18 k-points) on 16 vCPUs (Intel Xeon), summing to 9.3 min.", "BoltzTraP2, band interpolation and Boltzmann transport (12 atoms, 12 bands, 630 irreducible k-points): 39 s on 4 vCPUs (AMD EPYC).", "BoltzTraP2, band interpolation and search for valleys (12 atoms, 12 bands, 630 irreducible k-points): 36 s on 4 vCPUs (AMD EPYC).", "Together these used 4.3 vCPU-hours."]}}